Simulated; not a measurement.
{"formula": "PtBi3", "space_group": "P2_1/m", "property": "plasma frequency and Fermi velocity", "method": {"name": "r²SCAN+rVV10", "program": "The DFT code and BoltzTraP2 26.3.1", "known_error": "In our tests on 28 metals, its plasma frequencies missed the measured ones by 13% in the median and were mostly too high, most of all in the magnets Fe and FeSn, at 1.7 and 2.6 times the measured."}, "notes": ["BoltzTraP2 interpolated the bands from 1846 irreducible k-points. The sums over the Fermi surface are at 300 K, without spin–orbit coupling. The plasma frequency is Drude's, unscreened. All electrons are taken to have one mean free path λ, which isn't calculated. Correlations that make electrons heavier are left out."], "structure": {"cell": {"a": 6.65, "b": 3.631, "c": 9.577, "beta": 106.34}, "sites": [["Pt", "2e", 0.2375, 0.25, 0.1742], ["Bi", "2e", 0.4171, 0.25, 0.6951], ["Bi", "2e", 0.8022, 0.25, 0.0525], ["Bi", "2e", 0.8374, 0.25, 0.6126]], "relaxed_in": "r²SCAN+rVV10", "starting_structure": "a calculated one from the Alexandria database"}, "values": {"plasma_frequency_eV": 5.03, "rms_fermi_velocity_1e5_m_per_s": 8.18, "resistivity_times_mean_free_path_1e-16_ohm_m2": 16.7, "lowest_plasma_frequency_eV": 3.3, "highest_plasma_frequency_eV": 6.53, "resistivity_times_mean_free_path_along_best_axis_1e-16_ohm_m2": 10.0, "resistivity_times_mean_free_path_along_worst_axis_1e-16_ohm_m2": 35.5}, "ground_state": {"method": "r²SCAN+rVV10", "program": "dft", "energy_above_hull_meV_per_atom": 107, "magnetic_order": "none"}, "notes_on_the_results": {"notes": ["The plasma frequency is 6.53 eV along b, 4.73 at 13° from the normal to the ab plane and 3.30 at 13° from a, with a root mean square of 5.03. On their own k-mesh, these sums have 0.40 states per eV and atom at the Fermi level.", "The resistivity times λ is 10.0 × 10⁻¹⁶ Ω m² along b, 19.3 at 13° from the normal to the ab plane and 35.5 at 13° from a, with a harmonic mean of 16.7."]}, "run_times": {"this_property": ["r²SCAN+rVV10 single point with band energies, 8 runs (8 atoms, 210 k-points): from 7 s (bands at 104 k-points) to 25 s (bands at 923 k-points) on 16 vCPUs, summing to 2.0 min.", "BoltzTraP2, band interpolation and Boltzmann transport, 4 runs (8 atoms, 7 bands): from 8 s (104 irreducible k-points) to 22 s (1,846 irreducible k-points) on 4 vCPUs (AMD EPYC), summing to 53 s.", "Together these used 36 vCPU-minutes."]}}